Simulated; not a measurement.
{"formula": "Gd0.25Ca0.75TiO3", "space_group": "Pnma", "property": "random alloy", "of": {"alloy": "Gd1-xCaxTiO3", "x": 0.75}, "method": {"name": "r²SCAN+U (U = 1.4 eV on Ti) on a special quasirandom cell of 80 atoms, at 0 K and without the entropy of mixing", "program": "The DFT code, and icet 4.0 for the arrangement", "known_error": "We have no test on such alloys, and in our tests on eight alloys of two metals, the mixing energy missed the measured or fitted one by 17 meV per atom on average, and by 48 in Cu–Au."}, "notes": ["In our tests two codes' mixing energies differed by up to 1.3 meV per atom, which here would be 0.03 eV in the interaction parameter.", "r²SCAN+U can choose the wrong magnetic order for an end member, or give one to a crystal that really has none.", "The cell holds only 4 Gd atoms, so it is a rough stand-in for a random alloy.", "The distances are means over each shared site's 8 nearest atoms."], "caution": "Some of these results are doubtful; see the notes after them.", "structure": {"cell": {"a": 5.497, "b": 7.668, "c": 5.377}, "sites": [[{"Gd": 0.25, "Ca": 0.75}, "4c", 0.0491, 0.25, 0.4899], ["Ti", "4a", 0, 0, 0], ["O", "4c", 0.4771, 0.25, 0.5837], ["O", "8d", 0.206, 0.5439, 0.7044]], "relaxed_in": "r²SCAN+U", "starting_structure": "one between the relaxed GdTiO3 and CaTiO3, both begun in the structure of GdTiO3, which is a calculated one from the Materials Project"}, "values": {"mixing_energy_meV_per_atom": -4.0, "interaction_parameter_eV_per_shared_site": -0.108, "formation_energy_eV_per_atom": -3.482, "net_spin_moment_μB_per_atom": 0.3, "mean_sizes_of_spin_moments_in_atomic_spheres_μB": {"Gd": 6.85, "Ti": 0.19}, "density_g_per_cm3": 4.84, "volume_Å3_per_atom": 11.33, "volume_above_vegards_law_percent": -0.1, "mean_nearest_neighbour_distances_Å": {"Gd–O": 2.46, "Ca–O": 2.51}}, "ground_state": {"method": "r²SCAN+U", "program": "dft", "energy_above_hull_meV_per_atom": 0}, "notes_on_the_results": {"notes": ["Those differ slightly, which adds to the error of any difference between the runs, and can by itself fail a check.", "The cell has no gap in r²SCAN+U, so HSE06 wasn't run.", "The mixing energy takes the end members on the cell's own k-points, and would be −4.0 meV per atom with them on their usual meshes. In our tests on small cells of metals, the k-points left errors of up to 4 meV per atom in the mixing energy.", "The cell's spins were started in the ferrimagnetic order that was found for GdTiO3, with its ions' orbitals filled as in the end members. No other start was tried, so a lower state may exist, and a real alloy's spins may be disordered. The mixing energy is taken from each end member's own lowest state, which for CaTiO3 has no moments.", "Of its spins, 3 of the 3 on Ti ended against the net moment, and none had turned over.", "The cell comes out as a metal with its U, which suits insulators: a U favours moments, and an order of charges or orbitals that would open a gap can be missed.", "The structure is the supercell's average, in GdTiO3's symmetry, and the atoms lie up to 0.08 Å from its sites. A learned potential took the relaxation's first steps, and DFT finished it.", "The formation energy is relative to fcc Ca, ferromagnetic hcp Gd, Ti's fitted energy and O₂'s fitted energy.", "Another structure of this formula, one built by analogy with a form of Ca₃YTi₄O₁₂, in space group Pm, lies 1 meV per atom above the crystal, which counts as a tie, and has nearly the same volume."]}, "run_times": {"this_property": ["r²SCAN+U single point, 27 runs (20 atoms, spin-polarised): from 12 s (24 k-points, light settings) to 42 s (180 k-points) on 4 vCPUs, summing to 11 min.", "r²SCAN+U single point, 18 runs (spin-polarised): from 9 s to 32 s (both of those: 20 atoms, 36 k-points, light settings) on 16 vCPUs, summing to 5.0 min.", "r²SCAN+U search for the lowest filling of the orbitals, 2 runs (20 atoms, 18 k-points, spin-polarised, light settings): 18 s to 3.8 min each on 4 vCPUs.", "r²SCAN+U relaxation, 2 runs (20 atoms, spin-polarised): 14 s (36 k-points, 6 steps) and 60 s (90 k-points, 8 steps) on 16 vCPUs.", "r²SCAN+U single point with band energies, 3 runs (20 atoms, 180 k-points, spin-polarised): from 13 s (bands at 10 k-points) to 26 s (bands at 73 k-points) on 16 vCPUs (AMD EPYC), summing to 56 s.", "The learned potential PET-MAD, first guess at the structure, which DFT may not use (20 atoms): 15 s on 4 vCPUs (AMD EPYC).", "r²SCAN+U single point, 3 runs (20 atoms): from 19 s (36 k-points, spin-polarised) to 24 s (200 k-points) on 4 vCPUs (AMD EPYC), summing to 63 s.", "r²SCAN+U single point, 3 runs: from 16 s (20 atoms, 500 k-points) to 5.2 min (80 atoms, 48 k-points, spin-polarised) on 16 vCPUs (AMD EPYC), summing to 6.3 min.", "r²SCAN+U relaxation, 2 runs (20 atoms, 36 k-points, 5 steps): 16 to 20 s each on 4 vCPUs (AMD EPYC).", "r²SCAN+U relaxation (80 atoms, 3×3×3 k-mesh, spin-polarised, 6 steps): 8.3 min on 16 vCPUs (AMD EPYC).", "r²SCAN+U single point with band energies, 2 runs (20 atoms, 200 k-points): 12 s (bands at 36 k-points) and 19 s (bands at 72 k-points) on 16 vCPUs (AMD EPYC).", "The learned potential PET-OMat, relaxations of the shaken end members, with the choice of their supercell (80 atoms): 54 s on 4 vCPUs (AMD EPYC).", "icet and the learned potential PET-OMat, search for a special quasirandom structure, and its relaxation to start DFT from (80 atoms): 41 s on 4 vCPUs (AMD EPYC).", "r²SCAN+U relaxation, unconverged (80 atoms, 3×3×3 k-mesh, spin-polarised, 6 steps): 12 min on 16 vCPUs (AMD EPYC).", "r²SCAN+U relaxation, unconverged (80 atoms, 3×3×3 k-mesh, spin-polarised, 6 steps): 70 min on 16 vCPUs (AMD EPYC).", "r²SCAN+U single point (80 atoms, 5×5×5 k-mesh, spin-polarised): 50 min on 32 vCPUs (Intel Xeon).", "Together these used 56 vCPU-hours.", "Its runs, timed or not, include those on its pure end members."]}}